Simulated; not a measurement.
{"material": "amorphous Zr₅₃Hf₄₀La₇ oxynitride with 50% N", "nominal_atomic_percent": {"Hf": 15.55, "La": 2.72, "N": 30.56, "O": 30.56, "Zr": 20.61}, "how_its_cells_were_made": "The learned potential PET-MAD-S 1.6 cooled 6 melts of about 100 atoms (starting temperature 4500 K) at 98 to 99 K/ps, with its pressure corrected to DFT's, to 45% of their starting temperature, and then to 300 K in a few ps. VASP, in r²SCAN+rVV10 without spin, then relaxed each glass's atoms and volume at 0 K. Springs kept the hot anions from pairing. So fast a quench leaves more disorder than a real glass has, and the composition may really crystallise or unmix.", "cell": "Number 5 of 6. One cell's values scatter about the glass's.", "atoms_in_the_cell": {"Hf": 16, "La": 3, "N": 31, "O": 32, "Zr": 21}, "structure": {"method": "A learned potential's quench, last relaxed in r²SCAN+rVV10 by our DFT code.", "cubic_cell_side_angstrom": 11.072, "positions_angstrom": {"Hf": [[5.43, 6.87, 7.63], [3.37, 3.11, 0.05], [5.88, 5.28, 10.45], [10.71, 8.51, 1.8], [9.05, 11.04, 4.64], [6.21, 2.27, 4.72], [8.39, 7.84, 3.81], [6.44, 2.06, 10.25], [0.95, 9.36, 4.76], [0.84, 1.25, 5.96], [0.37, 6.12, 3.81], [1.52, 0.63, 0.63], [3.4, 0.64, 8.34], [6.15, 3.8, 7.5], [9.3, 3.15, 5.81], [6.11, 5.62, 4.82]], "La": [[2.72, 6.52, 10.4], [6.45, 10.83, 1.86], [9.59, 10.83, 9.43]], "N": [[5.21, 1.87, 0.84], [4.37, 6.28, 3.75], [1.77, 4.25, 10.47], [4.39, 4.95, 1.03], [1.17, 4.85, 2.44], [5.32, 8.93, 2.8], [6.3, 7.39, 5.8], [9.83, 6.68, 2.64], [9.32, 5.92, 10.85], [6.82, 5.5, 8.58], [7.51, 2.47, 8.42], [7.41, 2.86, 2.93], [3.24, 9.07, 4.61], [7.17, 6.21, 3.23], [5.24, 0.44, 4.17], [2.7, 1.6, 9.97], [10.64, 2.49, 7.2], [2.16, 5.26, 5.04], [8.35, 10.48, 7.43], [7.21, 4.08, 5.76], [6.83, 6.54, 0.66], [4.55, 3.31, 3.75], [1.27, 7.9, 3.14], [9.93, 3.79, 1.89], [7.92, 1.44, 5.56], [6.47, 9.55, 10.95], [2.35, 2.35, 1.81], [7.27, 3.82, 0.13], [3.11, 9.84, 9.21], [4.95, 2.28, 6.62], [1.09, 7.65, 5.99]], "O": [[2.22, 2.03, 7.34], [1.21, 6.95, 8.63], [4.95, 3.56, 9.57], [10.4, 1.99, 4.49], [4.66, 5.17, 6.6], [6.01, 8.89, 7.83], [9.2, 7.64, 5.65], [8.31, 8.78, 1.93], [8.6, 0.44, 2.76], [0.61, 6.98, 0.24], [1.89, 4.44, 7.64], [3.62, 7.77, 1.06], [5.42, 0.43, 8.91], [2.0, 10.67, 6.82], [3.52, 7.55, 7.33], [10.93, 1.31, 1.63], [3.38, 10.97, 1.81], [0.02, 9.2, 8.62], [8.54, 8.08, 8.96], [8.0, 1.01, 11.05], [10.31, 3.48, 10.08], [10.0, 5.73, 8.17], [4.92, 7.15, 9.65], [2.04, 2.54, 4.71], [1.67, 0.16, 4.04], [10.43, 4.9, 5.3], [9.89, 8.91, 10.99], [10.72, 10.68, 5.77], [1.18, 9.79, 1.21], [10.2, 9.38, 3.62], [0.31, 0.99, 10.03], [7.57, 9.62, 4.74]], "Zr": [[8.85, 2.06, 1.57], [0.09, 4.89, 0.52], [0.93, 2.78, 9.03], [3.37, 1.22, 3.4], [7.89, 8.17, 0.01], [3.14, 3.61, 6.2], [0.58, 5.75, 6.87], [5.1, 9.33, 9.54], [8.03, 8.54, 7.01], [3.14, 7.1, 5.35], [6.97, 0.81, 7.33], [3.17, 4.73, 3.11], [8.78, 4.58, 9.38], [5.8, 3.42, 1.91], [0.53, 2.8, 2.89], [5.3, 9.47, 4.68], [8.38, 5.33, 1.73], [2.95, 9.07, 2.41], [1.84, 8.9, 7.85], [5.34, 7.02, 2.03], [10.49, 7.4, 9.55]]}}, "density": {"method": "The volume that VASP's r²SCAN+rVV10 gave after the learned potential's quench.", "known_error": "It was 4% from the measured density (root mean square) in 45 oxide glasses and dense films.", "g_per_cm3": 7.5}, "thermal_conductivity": {"method": "Calculated by the harmonic theory of Allen and Feldman, in r²SCAN+rVV10 without spin, by our plane-wave PAW DFT code. That relaxed the cell's atoms again at its volume, to 0.003 eV/Å, and found its force constants by perturbation theory, at 500 eV and Γ. They were interpolated to 4×4×4 wavevectors, with the long-ranged forces of the Born charges. A mode's diffusivity sums its couplings to the others by the heat flux, and we gave that sum's delta function a Gaussian's standard deviation of 1.1 meV, which is four spacings of the lower half of the modes. The modes have Bose–Einstein statistics, and the structure is frozen at every temperature. Anharmonicity, the long free paths of sound waves, any electrons' heat and a film's interfaces are left out.", "known_error": "It usually reads low, and it failed its check on films. For about 55 bulk oxide glasses at room temperature, it gave a median 0.8 of the measured value, and 0.65 to 1.1 for eight in ten. About a quarter of those were measured as diffusivities, which we multiplied by our own heat capacities. For 19 oxide and nitride films the median was 0.8 too, but that range was 0.5 to 1.6, and it predicted the changes between one laboratory's films no better than assuming none. In–Zn and In–Ga–Zn oxides read 0.45 to 0.75, and no oxide of Hf or Zr could be checked. Other temperatures are nearly unchecked, and the cold values can be much lower still, as Si₃N₄'s was at 100 K.", "cautions": ["Some of these results are doubtful; see the notes after them."], "at_300_k_w_per_m_k": 0.866, "along_x_y_and_z_at_300_k_w_per_m_k": [0.902, 0.856, 0.841], "by_temperature_w_per_m_k": {"100 K": 0.429, "150 K": 0.594, "200 K": 0.716, "250 K": 0.804, "300 K": 0.866, "400 K": 0.943, "500 K": 0.986, "600 K": 1.01}, "notes_on_the_results": {"cautions": ["In this cell, the Bragg reflections are near or over our limit for a glass, so there may be some crystalline order."]}}, "dielectric_response": {"method": "Perturbation theory in r²SCAN+rVV10 by our DFT code, on a shifted 2×2×2 mesh, with the ions' part from the harmonic modes at Γ. One soft mode can dominate that part in a cell.", "known_error": "These weren't themselves checked against measurements. In 356 oxide cells both constants were a median 2% above those of a method in VASP, whose static constant erred by about 25% against measured oxides. That one was 1.6 to 1.8 times too high for five of nine films with much La or Zr, and only 0.4 to 0.6 of the four highest measured constants, those of Nb₂O₅, SrTa₂O₆, LaLuO₃ and a bismuth borate.", "electronic_dielectric_constant": 6.41, "static_dielectric_constant": 30.6, "mean_born_charges_e": {"Hf": 4.96, "La": 4.49, "N": -3.48, "O": -2.79, "Zr": 4.96}}, "run_times": ["r²SCAN+rVV10 relaxation, perturbation theory with a field and Allen–Feldman sums in our DFT code (103 atoms): 876 s on 16 vCPUs (AMD EPYC)."]}